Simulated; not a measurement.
{"formula": "K2Zn2(SO4)3", "space_group": "P2_13", "property": "elastic stiffness", "method": {"name": "r²SCAN, from the stresses under strains of about 1% with the atoms relaxed, at 0 K", "program": "dft", "known_error": "In our tests of r²SCAN on semiconductors and insulators without moments, the bulk modulus was typically 6% from the measured one (167 crystals), and the shear modulus 4%, mostly too high (57)."}, "notes": ["The constants are the independent ones, in Voigt's notation.", "The first three moduli are a polycrystal's, as Hill's means of Reuss's and Voigt's bounds, and they give the sound speeds and the Debye temperature. The hydrostatic bulk modulus is a single crystal's, in the limit of zero pressure. The minimum conductivity is Cahill's estimate of what vibrations alone would carry in the same solid fully disordered, at high temperature, and isn't the crystal's.", "An elastically stable crystal can still have unstable vibrations.", "The remaining notes are on the crystal's structure and ground state.", "The gap in r²SCAN is typically 20 to 30% too narrow, by our tests."], "structure": {"cell": {"a": 9.919}, "sites": [["K", "4a", 0.0502, 0.0502, 0.0502], ["K", "4a", 0.8153, 0.8153, 0.8153], ["Zn", "4a", 0.3354, 0.3354, 0.3354], ["Zn", "4a", 0.592, 0.592, 0.592], ["S", "12b", 0.0194, 0.2188, 0.3769], ["O", "12b", 0.0002, 0.5779, 0.1701], ["O", "12b", 0.0036, 0.5559, 0.7567], ["O", "12b", 0.0367, 0.8109, 0.2255], ["O", "12b", 0.0967, 0.8373, 0.7444]], "relaxed_in": "r²SCAN", "starting_structure": "a calculated one from the Materials Project"}, "values": {"bulk_modulus_GPa": 61.5, "shear_modulus_GPa": 31.8, "young_modulus_GPa": 81.5, "poisson_ratio": 0.28, "elastically_stable": true, "elastic_constants_GPa": {"C11": 108, "C12": 38.3, "C44": 30.0}, "density_g_per_cm3": 3.38, "hydrostatic_bulk_modulus_GPa": 61.5, "bulk_modulus_bounds_GPa": [61.5, 61.5], "shear_modulus_bounds_GPa": [31.8, 31.9], "universal_anisotropy_index": 0.03, "bulk_over_shear_modulus": 1.93, "young_moduli_along_x_y_z_GPa": [87.8, 87.8, 87.8], "linear_compressibilities_along_x_y_z_per_TPa": [5.42, 5.42, 5.42], "longitudinal_sound_speed_km_per_s": 5.54, "transverse_sound_speed_km_per_s": 3.07, "mean_sound_speed_km_per_s": 3.42, "debye_temperature_K": 434, "minimum_lattice_thermal_conductivity_W_per_m_K": 1.2}, "ground_state": {"method": "r²SCAN", "program": "dft", "energy_above_hull_meV_per_atom": 1, "magnetic_order": "none"}, "run_times": {"this_property": ["r²SCAN relaxation in a fixed cell for the elastic constants, 3 runs (76 atoms, 3×3×3 k-mesh): from 32 s (2 steps) to 2.6 min (6 steps) on 16 vCPUs (Intel Xeon), summing to 5.4 min."]}}